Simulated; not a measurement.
{"formula": "Ti5Rh", "space_group": "Cmmm", "property": "relaxed structure and formation energy", "method": {"name": "r²SCAN", "program": "dft", "known_error": "On alloys and other crystals with few anions or none in our tests, it missed measured formation enthalpies by 0.05 eV per atom and volumes by 1.5% on average. Its competing phases and elements may have used any of our builds. Put on one zero, their energies agreed within 0.13 meV per atom in nine of ten, but about one magnetic run in fifty ended in another state."}, "notes": ["A learned potential took the relaxation's first steps, and DFT finished it. No distortion of lower symmetry was looked for, except any that an order of spins or orbitals brings, so the crystal may be unstable against one.", "The hull is built from a list of measured and predicted phases of these elements, in the same method. Most of those were relaxed by a learned potential and then loosely by DFT, which in a few left the potential's cell as it was.", "In our tests the cohesive energies of 22 transition metals missed by 0.4 eV per atom on average, and a compound carries its elements' errors in proportion.", "The states at the Fermi level are averaged over about 0.1 eV.", "A label such as Ti1 counts that element's sites, in the structure's order.", "The formation energy is relative to ω-Ti (lower in r²SCAN than its usual form) and fcc Rh.", "r²SCAN can give a metal moments that are too large, or that the real one lacks, and can choose the wrong order."], "caution": "Some of these results are doubtful; see the notes after them.", "values": {"formation_energy_eV_per_atom": -0.271, "energy_above_hull_meV_per_atom": 62, "cohesive_energy_eV_per_atom": 5.08, "band_gap_eV": 0.0, "states_at_fermi_level_per_eV_per_atom": 0.86, "unenhanced_sommerfeld_coefficient_mJ_per_K2_per_mol_of_atoms": 2.03, "density_g_per_cm3": 5.83, "volume_Å3_per_atom": 16.24, "magnetic_order": "antiferromagnetic", "kind_of_order_is_decided_in_this_method": true, "net_moment_μB_per_formula_unit": 0.0, "dimensions_of_bonding": 3, "is_polar": false, "nearest_neighbours_Å": {"Ti–Rh": 2.72, "Ti–Ti": 2.74}, "neighbours": {"Ti1": "4 Rh at 2.74 Å and 10 Ti (4 at 2.80, 2 at 3.14 and 4 at 3.15 Å)", "Ti2": "12 Ti (8 at 2.74 to 2.80 and 4 at 3.14 to 3.27 Å) and 2 Rh at 3.23 Å", "Ti3": "2 Rh at 2.72 Å and 12 Ti at 2.74 to 3.27 Å", "Rh": "12 Ti (4 at 2.72, 4 at 2.74 and 4 at 3.23 Å) and 2 Rh at 3.14 Å"}, "lowest_mixture_of_other_formulas": [{"formula": "Ti2Rh", "space_group": "I4/mmm", "share_of_atoms": 0.5, "formation_energy_eV_per_atom": -0.667, "structure_is_from": "the Materials Project"}, {"formula": "Ti", "share_of_atoms": 0.5}], "energy_above_that_mixture_meV_per_atom": 62}, "structure": {"cell": {"a": 3.137, "b": 13.833, "c": 4.49}, "sites": [["Ti", "2a", 0, 0, 0], ["Ti", "4i", 0, 0.3326, 0], ["Ti", "4j", 0, 0.1602, 0.5], ["Rh", "2c", 0.5, 0, 0.5]], "relaxed_in": "r²SCAN", "before_relaxation": {"source": "a calculated one from the Alexandria database", "space_group": "Cmmm", "cell": {"a": 3.065, "b": 13.821, "c": 4.57}, "sites": [["Ti", "2a", 0, 0, 0], ["Ti", "4i", 0, 0.3324, 0], ["Ti", "4j", 0, 0.1616, 0.5], ["Rh", "2c", 0.5, 0, 0.5]]}}, "notes_on_the_results": {"notes": ["Another structure of this formula, one from Alexandria in space group P4/mmm, lies 12 meV per atom below the crystal. That structure has a formation energy of −0.284 eV per atom and 16.3 Å³ per atom, and is listed with 6 atoms in its primitive cell. On its own mesh of k-points, that structure's gap is zero in r²SCAN.", "In its magnetic order, a distortion strains the crystal by up to 1.0% and shifts atoms by up to 0.02 Å, which is averaged out in the structure that is given."]}, "run_times": {"relaxation_and_ground_state": ["The learned potential PET-MAD, first guess at the structure, which DFT may not use (6 atoms): 9 s on 4 vCPUs (AMD EPYC).", "r²SCAN single point, 14 runs: from 13 s (6 atoms, 135 k-points, spin-polarised) to 75 s (12 atoms, 192 k-points, spin-polarised, light settings) on 4 vCPUs (Intel Xeon), summing to 8.6 min.", "r²SCAN single point, 10 runs (spin-polarised): from 13 s (12 atoms, 200 k-points, light settings) to 2.0 min (24 atoms, 240 k-points) on 16 vCPUs (Intel Xeon), summing to 5.8 min.", "r²SCAN relaxation, 8 runs (spin-polarised): from 14 s (6 atoms, 384 k-points, 7 steps) to 82 s (24 atoms, 96 k-points, 6 steps) on 16 vCPUs (Intel Xeon), summing to 6.7 min.", "r²SCAN single point, 2 runs (12 atoms, spin-polarised, light settings): 1.8 min (200 k-points) and 4.8 min (192 k-points) on 4 vCPUs (Intel Xeon).", "r²SCAN single point with band energies (12 atoms, 480 k-points, bands at 335 k-points, spin-polarised): 66 s on 16 vCPUs (Intel Xeon).", "Together these used 4.6 vCPU-hours."]}}